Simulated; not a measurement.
{"formula": "SrNi3Ge2", "space_group": "P6_3/mmc", "property": "surface energy and work function", "of": {"face": "(1 0 -1 0)", "terminations": ["SrNi, with NiGe at 1.16 Å beneath it as cut", "NiGe, with NiGe at 1.16 Å beneath it as cut"]}, "method": {"name": "r²SCAN on a slab", "program": "dft", "known_error": "In our r²SCAN tests, work functions were 0.2 eV too low on average and up to 0.7 (37 faces of 16 crystals), and five elements' mean surface energies within 21% of measurement; compounds' are untested."}, "notes": ["Those differ slightly, which adds to the error of any difference between the runs, and can by itself fail a check.", "The slab has no spin, so any moment that Ni would take up at the face is left out.", "The surface stress is rough: in our test on one face of a metal, it went from 0.8 to 1.9 N/m with the mesh and the thickness.", "The slab's two sides differ, so its energy and stress are their means, and any pair of numbers is in the order of the terminations.", "The slab is bare and stoichiometric. A learned potential (PET-OMat) chose its cut and starting positions, from which r²SCAN relaxed it, with its middle held. A reconstruction may have been missed, and no other thickness was tried."], "values": {"mean_surface_energy_J_per_m2": 1.57, "work_function_eV": [2.75, 4.44], "mean_tensile_surface_stress_averaged_over_directions_N_per_m": 0.3, "outer_atoms_move_out_from_slab_middle_A": [{"Sr": -0.03, "Ni": -0.32}, {"Ni": -0.21, "Ge": -0.21}]}, "structure": {"cell": {"a": 4.019, "c": 14.213}, "sites": [["Sr", "2b", 0, 0, 0.25], ["Ni", "2a", 0, 0, 0], ["Ni", "4f", "1/3", "2/3", 0.0716], ["Ge", "4f", "1/3", "2/3", 0.5945]], "relaxed_in": "r²SCAN", "starting_structure": "a calculated one from the Materials Project", "slab": {"atoms": 36, "thickness_A": 10.4, "surface_cell": {"a": 4.02, "b": 14.21, "gamma": 90.0}}}, "ground_state": {"method": "r²SCAN", "program": "dft", "energy_above_hull_meV_per_atom": 4, "magnetic_order": "none"}, "notes_on_the_results": {"notes": ["The cut breaks 17.5 Ni–Ge (2.34 to 2.68 Å), 10.5 Ni–Ni (2.53 Å), 10.5 Sr–Ge (3.20 Å), 10.5 Sr–Ni (3.44 Å) and 7.0 Sr–Sr (4.02 Å) bonds per nm², for the two new faces together.", "Another cut of this face gives 1.56 J/m²."]}, "run_times": {"this_property": ["The learned potential PET-OMat, first guess at the structure, which DFT may not use (12 atoms): 8 s on 4 vCPUs (Intel Xeon).", "The learned potential PET-OMat, screening and relaxations of candidate slabs, 4 runs: from 17 s (at most 130 atoms) to 3.7 min (at most 112 atoms, 13 faces) on 16 vCPUs, summing to 6.4 min.", "r²SCAN relaxation in a fixed cell, 2 runs (cell with vacuum, 5 steps): 21 s (12 atoms, 81 k-points) and 10 min (24 atoms, 54 k-points) on 4 vCPUs (AMD EPYC).", "r²SCAN single point, 3 runs: from 33 s (12 atoms, 980 k-points) to 2.8 min (24 atoms, 560 k-points) on 4 vCPUs (Intel Xeon), summing to 4.0 min.", "r²SCAN single point (24 atoms, 112 k-points, cell with vacuum): 14 min on 4 vCPUs (Intel Xeon 6975P-C).", "r²SCAN relaxation in a fixed cell, 4 runs (cell with vacuum, 5 steps): from 55 s (36 atoms, 27 k-points) to 5.0 min (96 atoms, 15 k-points) on 16 vCPUs, summing to 8.9 min.", "r²SCAN single point, 7 runs: from 21 s (12 atoms, 1,064 k-points) to 6.1 min (96 atoms, 28 k-points, cell with vacuum) on 16 vCPUs, summing to 14 min.", "Together these used 9.8 vCPU-hours.", "These runs were for 6 cuts of its faces together."]}}